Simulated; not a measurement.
{"formula": "HoPaSe4", "space_group": "C2/m", "property": "refractive index and optical absorption", "method": {"name": "r²SCAN+rVV10 by independent particles, moved to HSE06's gap, without excitons, local fields, phonons or spin–orbit coupling", "program": "our DFT code", "known_error": "We have no test with 4f electrons held in the core, and in our tests on 54 other crystals with direct gaps over 1.2 eV, it missed the refractive index measured below the gap by 3% on average."}, "notes": ["The onsets share the error of HSE06's gap. In our three tests on gaps that end in an empty f level, HSE06 without spin–orbit coupling lay 0 to 1.1 eV above the measured optical gap.", "Coordinates of k are in the reciprocal axes of the conventional cell.", "The remaining notes are on the crystal's structure and ground state.", "Few compounds of Pa have been made, so a missing competing phase is likelier than usual.", "Ho is calculated as trivalent, with its 4f electrons held in the core, so their moment and levels are left out. Its PAW file is pslibrary's, regenerated with an added f projector that was set by agreement with VASP.", "The gap in r²SCAN+rVV10 is typically 20 to 30% too narrow, by our tests.", "With spin–orbit coupling a gap in r²SCAN+rVV10 is usually too narrow, so it needn't be nearer the real one than the gap without.", "The ground state's values with spin–orbit coupling are our DFT code's without it, plus the changes that VASP finds in r²SCAN, since our DFT code can't add it with our PAW files that hold 4f electrons in the core."], "caution": "Some of these results are doubtful; see the notes after them.", "values": {"refractive_index_at_long_wavelengths": 2.59, "electronic_permittivity": 6.7, "refractive_index_at_589_nm": 2.91, "refractive_index_at_589_nm_by_polarisation": {"nearly perpendicular to the bc plane": 2.54, "along b": 3.06, "at 6° from c": 3.09}, "birefringence_at_long_wavelengths": 0.363, "birefringence_at_589_nm": 0.556, "abbe_number": null, "onset_of_direct_absorption_at_1_per_μm_eV": 2.24, "onset_above_band_gap_eV": 0.34, "onset_of_direct_absorption_at_10_per_μm_eV": 2.77, "direct_absorption_at_589_nm_per_μm": 0.015, "efficiency_of_an_ideal_solar_cell_0.5_μm_thick_by_direct_absorption_percent": 14.9}, "structure": {"cell": {"a": 14.223, "b": 4.142, "c": 7.022, "beta": 120.06}, "sites": [["Ho", "2a", 0, 0, 0], ["Pa", "2d", 0, 0.5, 0.5], ["Se", "4i", 0.1244, 0, 0.7838], ["Se", "4i", 0.3781, 0, 0.7015]], "relaxed_in": "r²SCAN+rVV10", "starting_structure": "a calculated one from the Alexandria database"}, "ground_state": {"method": "r²SCAN+rVV10", "program": "our DFT code", "energy_above_hull_meV_per_atom": 22, "magnetic_order_without_4f_moments": "none"}, "notes_on_the_results": {"notes": ["Every transition is moved up by 0.81 eV, which makes the least direct gap 1.98 eV, as in HSE06. The band gap in HSE06 is 1.89 eV, and without phonons nothing is absorbed between the two.", "The transition across r²SCAN+rVV10's least direct gap, at the zone-boundary point k = (1, 0, −0.5), is forbidden or nearly so: its Kane energy 2|p|²/m is under 0.01 eV. The first transition at that point whose mean Kane energy is 1 eV or more lies 2.62 eV higher.", "Some polarisation reaches 1 per μm at 2.17 eV, and at 2.59 eV all of them do, a spread of 0.42 eV. The first polarisation lies along b and the last nearly perpendicular to the bc plane, 90° apart.", "Up to 9 eV, the mean ε₂, smoothed by 0.1 eV, has peaks of 7.3 at 3.5 eV, 7.9 at 4.3 eV and 6.7 at 7.3 eV.", "Light of 589 nm lies above the direct gap, so the index there is the real part of a complex one, which we haven't tested and which can change fast with the wavelength. The mean index rises by 0.3101 from 656 to 486 nm, for an Abbe number of 6.2, which doesn't count, since the crystal absorbs at or near those wavelengths.", "Sunlight (AM1.5G) offers 17.1 mA/cm² above the band gap of 1.89 eV, of which a film 500 nm thick on a mirror, with no reflection at its front, absorbs 10.3 by direct transitions. With only the radiative loss of a perfect absorber with that gap, a film's efficiency would be 14.9%.", "Local fields would lower the index and the absorption most for light polarised perpendicular to its layers. In our tests on four layered semiconductors, that index less the one within the layers was 0.2 to 0.6 too high, so a large birefringence may be half the real one, and a small one many times too small or of the wrong sign. If p, d or f levels of Pa form a band edge, spin–orbit coupling mixes them, which can brighten a weak or forbidden transition, though not one that parity forbids, and can shrink the spread between polarisations. The 4f electrons of Ho are held in the core, so every transition from or to them is missing, and the real crystal can absorb light below these onsets. r²SCAN+rVV10 misplaces the f levels of Pa, so the transitions from or to them are unreliable.", "Spin–orbit coupling, which is left out, narrows the least direct gap by an estimated 0.18 eV, and may move the onsets by as much. The absorption at 589 nm could then be much stronger.", "The remaining notes are on the crystal's structure and ground state.", "The ground state's band edges weren't searched for again with spin–orbit coupling, so its gap with that may be too wide."]}, "run_times": {"this_property": ["Our DFT code, HSE06 single point with band energies (6 atoms, 108 k-points, bands at 5 k-points): 6.7 min on 16 vCPUs (Intel Xeon).", "Our DFT code, r²SCAN+rVV10 single point with independent-particle optics (6 atoms, 96 k-points, 48-point k-mesh for the optics, 93 bands, k·p interpolation between the k-points): 77 s on 4 vCPUs (Intel Xeon).", "Our DFT code, r²SCAN+rVV10 single point with independent-particle optics (6 atoms, 96 k-points, 1 k-point for the optics, 28 empty bands): 37 s on 4 vCPUs (Intel Xeon).", "Together these used 1.9 vCPU-hours."]}}